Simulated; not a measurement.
{"formula": "SnP3", "space_group": "R-3m", "property": "electron–phonon coupling and superconductivity", "method": {"name": "Harmonic phonons and their coupling to the electrons by linear response in PBEsol, with spin–orbit coupling, and then the isotropic Eliashberg equations, with an assumed μ* of 0.13, the conventional value (arXiv:cond-mat/9604124), which we take at the phonons' root mean square energy", "program": "dft", "known_error": "In our tests on 11 heavy superconductors it gave 0.4 to 3.4 times the measured transition temperatures, and typically 0.8 times."}, "notes": ["The mesh of phonons stands for a supercell 16 Å wide. The electrons' smearing of 0.4 eV, with which the phonons were calculated, can hide a weak charge-density wave. For the sums over the Fermi surface, the phonons and their coupling were interpolated onto a much denser mesh.", "Our own script gets the gap at 0 K, which is Δ and not 2Δ, from the isotropic transition by Mitrović's fit, the coherence length from that gap, and the penetration depth from λ and the plasma energy, as means over directions for a crystal without defects.", "It's in PBEsol since we don't run r²SCAN's linear response with spin–orbit coupling."], "caution": "Some of these results are doubtful; see the notes after them.", "structure": {"cell": {"a": 7.401, "c": 10.769}, "sites": [["Sn", "6c", 0, 0, 0.2456], ["P", "18h", 0.1532, 0.8468, 0.5481]], "relaxed_in": "r²SCAN", "starting_structure": "a measured one from the Crystallography Open Database"}, "values": {"electron_phonon_coupling_lambda": 0.44, "lambda_by_the_element_that_moves": {"Sn": 0.16, "P": 0.29}, "three_lowest_branches_share_of_lambda_percent": 21, "most_strongly_coupled_share_of_the_zone_that_gives_half_of_lambda_percent": 36, "superconducting_temperature_K": 0.62, "superconducting_temperature_at_other_mu_star_K": {"0.10": 1.3, "0.16": 0.26}, "superconducting_temperature_anisotropic_K": 0.79, "superconducting_temperature_by_mcmillans_formula_K": 0.78, "superconducting_temperature_by_allen_and_dynes_formula_K": 0.79, "superconducting_gap_meV": 0.095, "london_penetration_depth_nm": 68, "coherence_length_nm": 910, "sommerfeld_coefficient_with_phonon_enhancement_mJ_per_K2_per_mol_of_formula_units": 3.6, "states_of_both_spins_at_fermi_level_per_eV_per_atom": 0.26, "plasma_energy_eV": 3.5, "root_mean_square_fermi_speed_1e6_m_per_s": 0.6, "coupling_weighted_logarithmic_mean_phonon_energy_meV": 18, "coupling_weighted_root_mean_square_phonon_energy_meV": 25, "lambda_times_mean_square_phonon_energy_meV2": 280, "phonon_energy_below_which_half_of_lambda_lies_meV": 17, "highest_phonon_energy_meV": 50}, "ground_state": {"method": "r²SCAN", "program": "dft", "energy_above_hull_meV_per_atom": 4, "magnetic_order": "none"}, "notes_on_the_results": {"notes": ["The values aren't for the structure given, but for the one to which it relaxes again in PBEsol without spin–orbit coupling, where its volume is 4.9% smaller and its cell's proportions change by 4%.", "The density of states is averaged over much less than 0.1 eV, and a mean over that range differs from it.", "The anisotropic transition temperature is from equations that let the gap vary over the Fermi surface, and follow the density of states away from the Fermi level. At a quarter of that temperature, the middle 90% of the states at the Fermi level have gaps of 0.075 to 0.139 meV, a spread of 57% of their mean. With a transition under 1 K, that spread is unsure, and isn't among the values.", "With an eighth of the points on the mesh for the Fermi surface, λ comes out 2% higher, and the transition 0.1 K higher. The full mesh's density of states is within 3% of the converged one. The phonons' own mesh wasn't refined. The phonons were calculated directly at none of the wavevectors that would double the primitive cell, so an instability there could be missed."]}, "run_times": {"this_property": ["PBEsol single point, 2 runs (8 atoms): 3 s (54 k-points) and 7 s (9×9×9 k-mesh) on 4 vCPUs (AMD EPYC).", "PBEsol relaxation (8 atoms, 256 k-points, 7 steps): 10 s on 4 vCPUs (AMD EPYC).", "PBEsol+SOC DFPT electron–phonon coupling with its ground state, Boltzmann resistivity and Eliashberg equations (8 atoms, 6×6×6 k-mesh, 3×3×3 q-mesh, 16×16×16 fine k- and q-mesh): 18 min on 60 vCPUs (Intel Xeon).", "Together these used 18 vCPU-hours."]}}